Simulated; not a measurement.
{"formula": "RbBr", "space_group": "Fm-3m", "property": "sound speeds, the Debye temperature, and rough estimates of the thermal conductivity", "method": {"name": "Christoffel's equation for sound, starting from the crystal as relaxed in LDA", "program": "dft", "run_in": "LDA", "by_quantity": ["Debye temperature, longitudinal speed of sound, transverse speed of sound: LDA, from the elastic constants"], "in_general": "The elastic constants, from strained cells in the ground state's own method, give the speeds and the Debye temperature. Cahill's model gives the conductivity of a glass, and Slack's formula a rough one for the crystal, with no scattering calculated and the anharmonicity guessed from Poisson's ratio. In our test on 51 measured crystals, with r²SCAN's elastic constants, Slack's was typically off by a factor of 2.6, either way. The ground state's own program gives the stresses. Our own scripts fit the elastic constants to them, and apply the published formulas."}, "values": {"longitudinal_sound_speed_of_a_polycrystal_in_km/s": 2.81, "shear_sound_speed_of_a_polycrystal_in_km/s": 1.48, "Debye_mean_of_the_sound_speeds_in_km/s": 1.53, "highest_sound_speed_in_any_direction_in_km/s": 3.53, "lowest_sound_speed_in_any_direction_in_km/s": 1.02, "acoustic_impedance_of_a_polycrystal_in_MRayl": 10.4, "Debye_temperature_from_the_elastic_constants_in_K": 136, "least_lattice_thermal_conductivity_at_300_K_by_Cahill's_model_in_W/(m_K)": 0.28, "lattice_thermal_conductivity_at_300_K_by_Slack's_formula_in_W/(m_K)": 1.4}, "structure": {"cell": {"a": 6.668}, "sites": [["Rb", "4a", 0, 0, 0], ["Br", "4b", 0.5, 0.5, 0.5]], "relaxed_in": "LDA", "starting_structure": "a measured one from the Crystallography Open Database"}, "notes_on_the_results": {"notes": ["Sound, from the elastic constants by the DFT code's LDA: in a polycrystal 2.81 km/s lengthwise and 1.48 in shear, from a bulk modulus of 18.4 GPa, a shear modulus of 8.2 GPa and a density of 3.70 g/cm³. Its acoustic impedance is 10.4 MRayl.", "The three waves' speeds in km/s are 3.53, 1.02 and 1.02 along a. Over all directions they range from 1.02 to 3.53.", "Debye temperature: 136 K, from a mean speed of 1.53 km/s, which is over the single crystal's directions and weights the slowest waves most.", "Cahill's model gives 0.28 W/(m K) at 300 K for the conductivity that its lattice would have as a glass, which is roughly the least that it could have.", "Slack's formula gives 1.4 W/(m K) at 300 K, for 2 atoms in the primitive cell and a Grüneisen parameter of 1.82, which is only guessed from Poisson's ratio, 0.31. No scattering of phonons was calculated."]}, "run_times": {"this_calculation": ["LDA relaxation in a fixed cell for the elastic constants, 2 runs (2 atoms, 6×6×6 k-mesh, 1 step): 1 s each on 4 vCPUs (Intel Xeon)."]}}